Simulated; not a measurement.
{"formula": "Cs2HfF6", "space_group": "P-3m1", "property": "the optical frequencies, with the atoms that move in each", "method": {"name": "lattice dynamics at Γ, starting from the crystal as relaxed in r²SCAN0", "program": "our DFT code", "run_in": "r²SCAN0", "as_run": ["Our DFT code calculated the vibrations at Γ by perturbation theory in r²SCAN0, for the relaxed crystal."], "in_general": "The harmonic frequencies at the zone centre of the primitive cell are calculated in the ground state's own method and magnetic order, for a metal or an insulator. They leave out the longitudinal shift, anharmonicity and the rest of the zone, so they can't show that a crystal is stable. Against 15 or more crystals' measurements, r²SCAN's and HSE06's highest frequency was typically 2 or 3% off, more if soft. Our DFT code gives the force constants, or VASP the forces on displaced atoms, from which our own scripts take them. The scripts impose the crystal's symmetry and the acoustic sum rule, and find the modes."}, "notes": ["Our DFT code calculated the vibrations at Γ by perturbation theory in r²SCAN0, for the relaxed crystal."], "structure": {"cell": {"a": 6.369, "c": 4.968}, "sites": [["Cs", "2d", "1/3", "2/3", 0.3049], ["Hf", "1a", 0, 0, 0], ["F", "6i", 0.151, 0.849, 0.7782]], "relaxed_in": "r²SCAN0", "starting_structure": "a measured one from the Crystallography Open Database"}, "values": {"lowest_optical_vibration_at_Γ_in_cm⁻¹": 56, "highest_vibration_at_Γ_without_the_longitudinal_shift_in_cm⁻¹": 595}, "notes_on_the_results": {"notes": ["Optical vibrations at Γ in cm⁻¹, each with the element that has the largest share of its kinetic energy: 56 (100% Cs), 65 (52% Cs), 68 (×2, 69% Cs), 70 (100% F), 77 (×2, 69% F), 78 (×2, 52% Cs), 139 (×2, 100% F), 156 (100% F), 165 (75% F), 202 (×2, 72% F), 236 (×2, 100% F), 249 (100% F), 475 (86% F), 481 (×2, 84% F), 488 (×2, 100% F), 595 (100% F). In a polar crystal these are the transverse frequencies.", "Each element's frequency in cm⁻¹, if one of its atoms moved in every primitive cell, all in step, with the other atoms held, as a root mean square over sites and directions: Cs 61, Hf 216 and F 312. The root mean square of all the frequencies at Γ, with the three acoustic ones as zero, is 266 cm⁻¹."]}, "run_times": {"this_calculation": ["Our DFT code, r²SCAN0 DFPT Γ-point phonons with their ground state (9 atoms, 60 k-points): 10 min on 16 vCPUs (Intel Xeon)."]}}